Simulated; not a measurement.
{"property": "adsorption energy", "adsorbate": "Zr(NMe2)4", "adsorbate_name": "tetrakis(dimethylamido)zirconium", "adsorbate_formula": "C8H24N4Zr", "surface": "bare Ta(110)", "series": ["Adsorption of compounds of Zr on bare Ta(110), changing the ligands", "Adsorption of the compounds M(NMe2)4 on bare Ta(110), changing the central atom M", "Adsorption of Zr(NMe2)4 on the close-packed faces of bare metals, changing the metal"], "definition": "The energy of the slab with one adsorbate, less those of the relaxed clean slab and the free adsorbate, so that a negative one means binding. It has no zero-point, thermal or spin–orbit term.", "method": "Plane-wave PAW DFT, with a dipole correction and Gaussian smearing of 0.2 eV, extrapolated to none. r²SCAN+rVV10 relaxed the slabs at a cutoff of 570 eV with a shifted 3×3 mesh. rev-vdW-DF2 and vdW-DF2 each relaxed the lowest structure and its references again, with no search of its own (so a looser form may be lower in it) and with the slab scaled to its own lattice, at 510 eV (570 for vdW-DF2). The free adsorbate is in a box, at Γ with 0.01 eV of smearing, relaxed from a conformer that the learned potential OrbMol chose. The DFT code's cutoffs are the middle of a smooth edge, and its single points have its search for lower electronic states. The slab's runs have no spin.", "slab": "The slab was cut from the bulk crystal, with 4 atomic layers. The lowest 2 are held at the bulk's places. Its cell has 64 Ta, and one adsorbate on one side, which is 0.81 per nm².", "search": "The learned potential PET-MAD with D3 and another learned potential proposed poses from 240 starts and 48 further moves. DFT took a few steps in 10 trials, and went on to relax 4. The search was for the whole molecule, and didn't look for its reactions, whose products may lie much lower. Starts were put in contact, so a barrier may lie between the gas and a structure here.", "known_errors": "Against 16 measured energies of NH₃ and small organic molecules on Cu, Ag, Au and Pt, r²SCAN+rVV10 failed our check. It missed them by 0.22 eV on average (31% of their mean), always binding too strongly, and changes between like cases by 0.22 eV (42%). The other methods' errors in the energies were 11% in rev-vdW-DF2, 34% in vdW-DF2 and 55% in RPBE (4 cases). None of those adsorbates had Zr. Against the RPA on its own structures, on Cu, Ru, Mo and TiN, r²SCAN+rVV10 bound molecules more strongly by 0.42 eV on average (44%, in 38 cases), and atoms and radicals by 0.45 eV (12%, in 17). rev-vdW-DF2 did so by 21% and 13%. In 70 random cases, two searches that were at least as thorough as this one differed by over 0.05 eV in five (by up to 1.2 eV, or about 50%), and in a sixth only one of them found a minimum with the molecule whole. So a lower structure is missed in a few per cent or more. In 25 cases, 1.3 to 2 times the area moved the energy by 0.02 eV on average (1%), and 0.19 at most. On ten metallic faces two more held layers moved CO's and O's energies by 0.06 eV on average (2%), and by 0.13 at most.", "adsorption_energy_eV": {"r²SCAN+rVV10": -3.69, "rev-vdW-DF2": -3.04, "vdW-DF2": -1.76}, "agreement": "The 3 functionals agree on the sign. They span 1.93 eV, or 52% of r²SCAN+rVV10's value.", "log10_of_the_desorption_rate_per_s": {"about": "Only an estimate, which takes the binding energy for the barrier. Its prefactor of 1e16 per second is assumed, and could be off by two or three powers of ten. Each 0.1 eV of error in the energy is about another, and r²SCAN+rVV10 mostly binds too strongly, so the true rate is probably higher, and may lie outside the range. A reaction may come first.", "150 °C": {"r²SCAN+rVV10": -28, "range_over_the_functionals": [-28, -5]}, "300 °C": {"r²SCAN+rVV10": -16, "range_over_the_functionals": [-16, 1]}}, "in_r²SCAN+rVV10": {"geometry": {"about": "A bond here is a distance within 0.4 Å of the sum of two covalent radii, or 0.3 Å with H.", "binding": "3 of its N are each bonded to 1 Ta of the surface; 1 of its C is bonded to 1 Ta of the surface.", "bonds_to_the_surface": {"adsorbate N (which had bonds to 2 C and 1 Zr) to surface Ta": {"ang": [2.26, 2.26, 2.3], "bond_index_ICOBI": [0.47, 0.47, 0.39]}, "adsorbate C (which had bonds to 3 H and 1 N) to surface Ta": {"ang": [2.78], "bond_index_ICOBI": [0.07]}}, "height_of_its_lowest_N_over_the_outermost_Ta_ang": 2.27, "its_most_changed_bonds_free_and_adsorbed_ang": {"Zr–N": [[2.058, 2.223], [2.058, 2.209], [2.058, 2.202], [2.059, 2.097]], "C–N": [[1.443, 1.475], [1.443, 1.474], [1.448, 1.475], [1.448, 1.474]], "C–H": [[1.101, 1.121], [1.1, 1.113], [1.101, 1.11], [1.097, 1.089]]}, "largest_move_in_the_slab_but_for_H_ang": {"Ta": 0.32}, "shortest_distance_to_its_periodic_images_ang": 3.51}, "parts_of_the_energy_eV": {"straining_the_slab": 0.76, "straining_the_adsorbate": 1.62, "between_its_periodic_images_without_the_slab": -0.02, "joining_the_two_in_those_shapes": -6.05}, "rVV10's_term_within_the_whole_eV": -1.25, "bader_charges_e": {"net_on_the_adsorbate's_atoms": -0.7, "at_its_closest_bonds_before_and_after": {"adsorbate N (which had bonds to 2 C and 1 Zr)": [-1.26, -1.28], "adsorbate C (which had bonds to 3 H and 1 N)": [0.41, 0.26], "surface Ta": [-0.13, 0.26]}}, "dipole_of_the_free_adsorbate_debye": 0.03, "work_function_clean_and_covered_eV": [4.98, 3.14], "d_band_centre_of_the_clean_site_from_the_fermi_level_eV": {"Ta": 1.24}, "other_relaxed_structures": [{"binding": "3 of its N are each bonded to 1 Ta of the surface.", "closest_bonds": ["adsorbate N (which had bonds to 2 C and 1 Zr) to surface Ta, 2.23 Å", "adsorbate N (which had bonds to 2 C and 1 Zr) to surface Ta, 2.23 Å"], "energy_from_the_same_zero_eV": -3.67}], "structure": {"about": "In Å, from the slab's nearest atom, with z along the outward normal.", "cell_ang": [[11.41, 0.0, 0.0], [-3.803, 10.757, 0.0], [0.0, 0.0, 31.0]], "adsorbate": ["Zr -1.68 -0.79 2.52", "C 0.19 1.58 2.80", "N 0.25 0.22 2.24", "C 1.43 -0.42 2.85", "H 0.06 1.55 3.89", "H 1.11 2.14 2.57", "H -0.64 2.15 2.38", "H 2.36 0.05 2.48", "H 1.48 -1.48 2.59", "H 1.42 -0.31 3.94", "C -2.86 0.24 5.54", "N -2.06 -0.45 4.56", "C -1.01 -1.20 5.22", "H -2.25 0.93 6.15", "H -3.65 0.83 5.07", "H -3.34 -0.46 6.23", "H -0.35 -1.71 4.50", "H -1.41 -1.99 5.88", "H -0.35 -0.56 5.82", "C -3.45 1.86 2.35", "N -3.46 0.45 2.00", "C -4.71 -0.11 2.51", "H -3.27 2.06 3.41", "H -4.43 2.33 2.10", "H -2.65 2.41 1.81", "H -4.80 -1.17 2.28", "H -4.83 0.03 3.59", "H -5.59 0.42 2.05", "C -0.84 -3.77 2.86", "N -1.93 -2.97 2.26", "C -3.18 -3.48 2.84", "H 0.14 -3.38 2.59", "H -0.95 -3.80 3.95", "H -0.88 -4.81 2.50", "H -4.05 -3.01 2.38", "H -3.27 -4.56 2.67", "H -3.21 -3.29 3.92"], "nearest_atoms_of_the_slab": ["Ta 0.00 0.00 0.00", "Ta -1.87 -2.67 0.01", "Ta -2.84 -0.02 -0.17", "Ta -5.83 0.02 -0.27", "Ta -3.82 2.84 -0.23", "Ta -0.91 2.71 -0.35", "Ta -4.73 -2.70 -0.36", "Ta 2.88 0.01 -0.33", "Ta -0.94 -5.38 -0.33", "Ta 1.91 2.74 -0.35", "Ta 0.94 -2.66 -0.36", "Ta -3.82 -5.37 -0.34", "Ta -6.67 2.73 -0.29", "Ta -1.87 5.38 -0.30"]}}, "as_the_other_functionals_relaxed_it": {"rev-vdW-DF2": {"lattice_longer_by_percent": 0.2, "binding": "3 of its N are each bonded to 1 Ta of the surface.", "bond_from_its_N_to_Ta_ang": 2.27}, "vdW-DF2": {"lattice_longer_by_percent": 2.7, "binding": "3 of its N are each bonded to 1 Ta of the surface.", "bond_from_its_N_to_Ta_ang": 2.33}}, "orbital_levels_from_the_vacuum_eV": {"about": "An empty level within 1.2 eV of the vacuum is left out.", "r²SCAN+rVV10": {"free_adsorbate": {"highest_filled": -4.71}}}, "runs_below": "They are those on the slab with its adsorbate, and any that ran out of memory. The references' had like inputs, and are left out with their warnings. The first steps were stopped after six on purpose, which the DFT code can call a failure.", "run_times": ["run in the DFT code that needed more memory, 15 runs: 66 to 841 s each on 8 vCPUs (AMD EPYC, Intel Xeon).", "relaxations with a learned potential, and not DFT (101 atoms): 62 s on one shared H100.", "search for poses with the learned potential PET-MAD-S 1.6.0 and D3 (101 atoms): 1,413 s on 16 vCPUs (AMD EPYC).", "r²SCAN+rVV10 first steps from several poses in the DFT code, 3 runs (101 atoms): 1,006 to 11,381 s each on 16 vCPUs (AMD EPYC, Intel Xeon).", "r²SCAN+rVV10 relaxation, 4 runs (101 atoms): 1,335 to 2,030 s each on 16 vCPUs (Intel Xeon).", "run in the DFT code that needed more memory: 962 s on 16 vCPUs (Intel Xeon).", "r²SCAN+rVV10 single point (101 atoms): 707 s on 32 vCPUs (Intel Xeon).", "r²SCAN+rVV10 single point (101 atoms): 749 s on 16 vCPUs (Intel Xeon).", "rev-vdW-DF2 relaxation (101 atoms): 1,150 s on 16 vCPUs (AMD EPYC).", "rev-vdW-DF2 single point (101 atoms): 165 s on 16 vCPUs (Intel Xeon).", "vdW-DF2 relaxation (101 atoms): 1,082 s on 16 vCPUs (Intel Xeon).", "vdW-DF2 single point (101 atoms): 222 s on 16 vCPUs (Intel Xeon)."]}